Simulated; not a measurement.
{"property": "adsorption energy", "adsorbate": "EtSH", "adsorbate_name": "ethanethiol", "adsorbate_formula": "C2H6S", "surface": "bare hexagonal La₂O₃(0001)", "series": ["Adsorption of EtSH on bare oxides, changing the oxide", "Adsorption of EtSH on hexagonal La₂O₃(0001), changing how the surface is ended"], "definition": "The energy of the slab with one adsorbate, less those of the relaxed clean slab and the free adsorbate, so that a negative one means binding. It has no zero-point, thermal or spin–orbit term.", "method": "Plane-wave PAW DFT, with a dipole correction and Gaussian smearing of 0.01 eV, extrapolated to none. r²SCAN+rVV10 relaxed the slabs at a cutoff of 570 eV with the Γ point. rev-vdW-DF2, RPBE-D3, HSE06-D3 and ωB97M-V are self-consistent single points on those structures, at 510 eV (570 for ωB97M-V). D3 is the dftd3 library's, with zero damping for RPBE and Becke–Johnson damping for HSE06. The free adsorbate is in a box, at Γ, relaxed from a conformer that the learned potential OrbMol chose. The DFT code's cutoffs are the middle of a smooth edge, and its single points have its search for lower electronic states. The slab's runs have no spin, and that with the adsorbate was tested for a magnetic state.", "slab": "The slab was cut from the bulk crystal, with 2 layers of five planes, of which the lowest is held. Its back is bare and relaxed. Its cell has 54 O and 36 La, and one adsorbate on one side, which is 0.83 per nm².", "search": "The learned potential PET-MAD with D3 proposed poses from 80 starts and 48 further moves, and a second search proposed other sites for a product. DFT took a few steps in 10 trials, and went on to relax 6. The search was for the whole molecule, and didn't look for its reactions, whose products may lie much lower. Starts were put in contact, so a barrier may lie between the gas and a structure here.", "known_errors": "Against 25 measured energies of small molecules on bare MgO, TiO₂ and ZnO, r²SCAN+rVV10 passed our check. It missed them by 0.12 eV on average (20% of their mean), always binding too strongly, and changes between like cases by 0.08 eV (23%). The other methods' errors in the energies were 9% in rev-vdW-DF2, 17% in RPBE-D3, 24% in HSE06-D3 and 19% in ωB97M-V. None of those adsorbates had S, so this case counts as unchecked. In 76 adsorptions of molecules on silicon and, less often, its oxide and nitride, mostly weak ones, the mean differences from our values corrected to CCSD(T) were 8% (0.05 eV) for r²SCAN+rVV10, 10% for rev-vdW-DF2, 12% for ωB97M-V, 15% for RPBE-D3 and 17% for HSE06-D3. In 70 random cases, two searches that were at least as thorough as this one differed by over 0.05 eV in five (by up to 1.2 eV, or about 50%), and in a sixth only one of them found a minimum with the molecule whole. So a lower structure is missed in a few per cent or more. In 25 cases, 1.3 to 2 times the area moved the energy by 0.02 eV on average (1%), and 0.19 at most. In 27 cases on nine crystalline faces, a slab half as thick again moved it by 0.01 eV on average (1%) and 0.08 at most, but on rutile TiO₂(110) the thickness moved it by up to 0.3 eV (12%).", "adsorption_energy_eV": {"r²SCAN+rVV10": -0.61, "rev-vdW-DF2": -0.52, "RPBE-D3": -0.53, "HSE06-D3": -0.76, "ωB97M-V": -0.62}, "agreement": "The 5 functionals agree on the sign. They span 0.24 eV, or 39% of r²SCAN+rVV10's value.", "lower_product_from_another_start": {"about": "So in r²SCAN+rVV10 the whole adsorbate is at best metastable. The barrier to this wasn't calculated and may be high, and other products may lie lower.", "binding": "It is split into C2H5S (bonded to the surface's La) and H (bonded to the surface's O). Within the adsorbate 1 S–H bond opened. Within the slab 1 La–O bond formed.", "energy_from_the_same_zero_eV": {"r²SCAN+rVV10": -1.29, "rev-vdW-DF2": -1.08, "RPBE-D3": -1.02, "HSE06-D3": -1.58, "ωB97M-V": -1.3}}, "log10_of_the_desorption_rate_per_s": {"about": "Only an estimate, which takes the binding energy for the barrier. Its prefactor of 1e16 per second is assumed, and could be off by two or three powers of ten. Each 0.1 eV of error in the energy is about another, and r²SCAN+rVV10 mostly binds too strongly, so the true rate is probably higher, and may lie outside the range. A reaction may come first.", "150 °C": {"r²SCAN+rVV10": 9, "range_over_the_functionals": [7, 10]}, "300 °C": {"r²SCAN+rVV10": 11, "range_over_the_functionals": [9, 11]}}, "in_r²SCAN+rVV10": {"geometry": {"about": "A bond here is a distance within 0.4 Å of the sum of two covalent radii, or 0.3 Å with H.", "binding": "Its S is bonded to 1 La of the surface.", "bonds_to_the_surface": {"adsorbate S (which had bonds to 1 C and 1 H) to surface La (which had bonds to 6 O)": {"ang": [3.2], "bond_index_ICOBI": [0.28]}}, "height_of_its_lowest_S_over_the_outermost_O_ang": 2.65, "angles_free_and_adsorbed_deg": {"at its bonded S": [[96.6], [97.0]]}, "largest_move_in_the_slab_but_for_H_ang": {"O": 0.09}, "shortest_distance_to_its_periodic_images_ang": 7.35}, "parts_of_the_energy_eV": {"straining_the_slab": 0.03, "straining_the_adsorbate": 0.03, "joining_the_two_in_those_shapes": -0.67}, "rVV10's_term_within_the_whole_eV": -0.27, "bader_charges_e": {"net_on_the_adsorbate's_atoms": 0.01, "at_its_closest_bonds_before_and_after": {"adsorbate S (which had bonds to 1 C and 1 H)": [0.0, -0.03], "surface La (which had bonds to 6 O)": [2.09, 2.08]}}, "dipole_of_the_free_adsorbate_debye": 1.72, "shift_of_the_vacuum_level_on_adsorption_eV": -0.23, "other_relaxed_structures": [{"binding": "Its S is bonded to 1 La of the surface. It donates 1 hydrogen bond.", "closest_bonds": ["adsorbate S (which had bonds to 1 C and 1 H) to surface La (which had bonds to 6 O), 3.25 Å"], "energy_from_the_same_zero_eV": -0.61}], "structure": {"about": "In Å, from the slab's nearest atom, with z along the outward normal.", "cell_ang": [[11.786, 0.0, 0.0], [-5.893, 10.207, 0.0], [0.0, 0.0, 31.0]], "adsorbate": ["C -1.36 -0.29 3.06", "C -1.66 1.18 2.82", "S -0.09 2.11 2.72", "H -2.29 -0.86 3.02", "H -0.68 -0.67 2.30", "H -0.90 -0.45 4.04", "H -2.20 1.32 1.89", "H -2.26 1.60 3.63", "H -0.63 3.34 2.74"], "nearest_atoms_of_the_slab": ["O 0.00 0.00 0.00", "O -3.93 0.04 0.11", "O -1.99 3.45 0.09", "La -3.94 2.30 -0.54", "La -1.99 -1.11 -0.55", "La 0.00 2.30 -0.47", "O 1.98 3.46 0.06", "O -1.97 -3.36 0.09", "La 1.98 -1.11 -0.55", "O -2.00 1.17 -2.03"]}}, "orbital_levels_from_the_vacuum_eV": {"about": "A thin slab's edges differ from a thick crystal's, and may be those of either face. An empty level within 1.2 eV of the vacuum is left out.", "r²SCAN+rVV10": {"clean_slab_over_the_whole_zone": {"highest_filled": -5.74, "lowest_empty": -1.34}, "free_adsorbate": {"highest_filled": -5.78}, "clean_slab_on_the_mesh": {"highest_filled": -5.81, "lowest_empty": -1.34}, "with_the_adsorbate_on_the_mesh": {"highest_filled": -5.57, "shares_of_those_on_the_adsorbate": [0.04]}}, "HSE06": {"clean_slab_over_the_whole_zone": {"highest_filled": -6.36}, "free_adsorbate": {"highest_filled": -6.4}, "clean_slab_on_the_mesh": {"highest_filled": -6.44}, "with_the_adsorbate_on_the_mesh": {"highest_filled": -6.19, "shares_of_those_on_the_adsorbate": [0.07]}}}, "runs_below": "They are those on the slab with its adsorbate, and any that ran out of memory. The references' had like inputs, and are left out with their warnings. The first steps were stopped after six on purpose, which the DFT code can call a failure.", "run_times": ["search for poses with the learned potential PET-MAD-S 1.6.0 and D3 (99 atoms): 1,097 s on 16 vCPUs (AMD EPYC).", "r²SCAN+rVV10 first steps from several poses in the DFT code, 3 runs (99 atoms): 273 to 614 s each on 8 vCPUs (AMD EPYC).", "r²SCAN+rVV10 relaxation, 6 runs (99 atoms): 52 to 749 s each on 8 vCPUs (AMD EPYC).", "relaxations with a learned potential, and not DFT (99 atoms): 23 s on one shared H100.", "r²SCAN+rVV10 single point, 3 runs (99 atoms): 153 to 347 s each on 8 vCPUs (AMD EPYC).", "rev-vdW-DF2 and RPBE single points, 2 runs (99 atoms): 47 to 76 s each on 8 vCPUs (AMD EPYC).", "HSE06 single point, 2 runs (99 atoms): 16 to 17 s each on one H200.", "ωB97M-V single point, 2 runs (99 atoms): 28 to 34 s each on one H200."]}